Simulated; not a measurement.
{"formula": "Zr2Pd2InSb", "space_group": "I-42d", "property": "infrared spectrum", "method": {"name": "r²SCAN, from the harmonic vibrations at Γ and the Born charges", "program": "dft", "known_error": "In our tests of r²SCAN on 200 measured infrared and Raman lines of 41 crystals, half of the frequencies were within 1.6% and nine in ten within 7%, soft ones worst, but no intensity was compared with a measurement."}, "notes": ["By symmetry, the optical modes are 2A1 + 4B1, seen in Raman spectra alone; 4B2 + 10E, seen in both Raman and infrared spectra; and 3A2, seen in neither.", "Only a few kinds of bond are examined in naming a mode's motion, so it may also stretch others.", "The lines are at their harmonic, transverse frequencies. Stability away from Γ wasn't calculated. Intensities are areas, averaged over directions and for a mole of the formula as it's written. A relative one has the largest as 100, and is null where symmetry forbids the line. Brackets give the direction of the field that is absorbed. Only the main shares of the kinetic energy are given.", "The values leave out spin–orbit coupling.", "The remaining notes are on the crystal's structure and ground state.", "In an intermetallic compound, boride, carbide or silicide of a transition metal, the gap in r²SCAN can be too wide as well as too narrow."], "values": {"infrared_active_lines": 14, "strongest_line_cm-1": 191, "its_intensity_km_per_mol": 759, "total_intensity_km_per_mol": 1158, "highest_polar_longitudinal_frequency_cm-1": 212, "lines": [{"frequency_cm-1": 105, "symmetry": "E (⊥ c)", "relative_intensity": 0, "raman_active": true, "kinetic_energy": "In 53%, Pd 28%"}, {"frequency_cm-1": 109, "symmetry": "E (⊥ c)", "relative_intensity": 0, "raman_active": true, "kinetic_energy": "Pd 40%, Sb 33%, In 24%"}, {"frequency_cm-1": 109, "symmetry": "B1", "relative_intensity": null, "raman_active": true, "kinetic_energy": "In 60%, Zr 28%"}, {"frequency_cm-1": 110, "symmetry": "E (⊥ c)", "relative_intensity": 0, "raman_active": true, "kinetic_energy": "Sb 43%, Zr 29%, In 26%"}, {"frequency_cm-1": 111, "symmetry": "B2 (∥ c)", "relative_intensity": 0, "raman_active": true, "kinetic_energy": "Pd 38%, Sb 35%, In 26%"}, {"frequency_cm-1": 114, "symmetry": "B1", "relative_intensity": null, "raman_active": true, "kinetic_energy": "Sb 59%, Pd 30%"}, {"frequency_cm-1": 127, "symmetry": "E (⊥ c)", "relative_intensity": 0, "raman_active": true, "kinetic_energy": "Zr 54%, Pd 40%"}, {"frequency_cm-1": 136, "symmetry": "E (⊥ c)", "relative_intensity": 0, "raman_active": true, "kinetic_energy": "Zr 50%, Pd 35%"}, {"frequency_cm-1": 142, "symmetry": "A2", "relative_intensity": null, "raman_active": false, "kinetic_energy": "Pd 80%, Zr 20%"}, {"frequency_cm-1": 142, "symmetry": "A1", "relative_intensity": null, "raman_active": true, "kinetic_energy": "Pd 79%, Zr 21%"}, {"frequency_cm-1": 166, "symmetry": "A2", "relative_intensity": null, "raman_active": false, "kinetic_energy": "Pd 98%"}, {"frequency_cm-1": 169, "symmetry": "B2 (∥ c)", "relative_intensity": 0, "raman_active": true, "kinetic_energy": "In 35%, Sb 27%, Zr 23%"}, {"frequency_cm-1": 169, "symmetry": "E (⊥ c)", "relative_intensity": 0, "raman_active": true, "kinetic_energy": "In 34%, Sb 27%, Zr 23%"}, {"frequency_cm-1": 180, "symmetry": "A1", "relative_intensity": null, "raman_active": true, "kinetic_energy": "Zr 79%, Pd 21%"}, {"frequency_cm-1": 180, "symmetry": "A2", "relative_intensity": null, "raman_active": false, "kinetic_energy": "Zr 78%, Pd 22%"}, {"frequency_cm-1": 183, "symmetry": "B2 (∥ c)", "relative_intensity": 4, "raman_active": true, "kinetic_energy": "Pd 63%, In 19%, Sb 16%"}, {"frequency_cm-1": 183, "symmetry": "B1", "relative_intensity": null, "raman_active": true, "kinetic_energy": "Pd 61%, Sb 25%", "motion": "stretches Pd–Sb"}, {"frequency_cm-1": 191, "symmetry": "E (⊥ c)", "relative_intensity": 100, "raman_active": true, "kinetic_energy": "Pd 50%, Zr 48%"}, {"frequency_cm-1": 193, "symmetry": "B2 (∥ c)", "relative_intensity": 46, "raman_active": true, "kinetic_energy": "Pd 50%, Zr 45%"}, {"frequency_cm-1": 201, "symmetry": "B1", "relative_intensity": null, "raman_active": true, "kinetic_energy": "Zr 63%, In 24%"}, {"frequency_cm-1": 202, "symmetry": "E (⊥ c)", "relative_intensity": 0, "raman_active": true, "kinetic_energy": "Zr 54%, In 26%, Pd 18%"}, {"frequency_cm-1": 205, "symmetry": "E (⊥ c)", "relative_intensity": 0, "raman_active": true, "kinetic_energy": "Zr 44%, Pd 25%, Sb 19%"}, {"frequency_cm-1": 207, "symmetry": "E (⊥ c)", "relative_intensity": 0, "raman_active": true, "kinetic_energy": "Zr 57%, Sb 29%"}]}, "structure": {"cell": {"a": 6.351, "c": 12.755}, "sites": [["Zr", "8c", 0, 0, 0.2455], ["Pd", "8d", 0.2559, 0.25, 0.125], ["In", "4a", 0, 0, 0], ["Sb", "4b", 0, 0, 0.5]], "relaxed_in": "r²SCAN", "starting_structure": "a calculated one from the Open Quantum Materials Database"}, "ground_state": {"method": "r²SCAN", "program": "dft", "energy_above_hull_meV_per_atom": 0, "magnetic_order": "none"}, "notes_on_the_results": {"notes": ["The Born charges, as means over directions and each element's atoms, are 2.73 for Zr, −3.42 for Pd, 0.65 for In and 0.72 for Sb."]}, "run_times": {"this_property": ["r²SCAN DFPT Γ-point phonons, permittivity and Born charges with their ground state (12 atoms, 147 k-points, 8×8×8 k-mesh for the density and further k-points of its own for the field's response): 3.5 min on 16 vCPUs (AMD EPYC)."]}}